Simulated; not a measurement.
{"formula": "Mg5In8Sn", "space_group": "I-4", "property": "optical response and colour of a metal", "method": {"name": "r²SCAN", "program": "dft", "known_error": "In our tests on 21 metals, its reflectance near 633 nm missed the measured one by 4 percentage points in the median, but by 19 to 28 in copper, TiN and AuAl₂, and in an earlier test by 38 in VN."}, "notes": ["The spectrum is that of independent particles, without local fields or spin–orbit coupling. The free electrons' damping isn't calculated, but taken as 0.1 eV. The transitions between bands are smeared by 0.1 eV, and their lifetimes, which would smooth peaks and dips, are left out.", "A reflectance is a flat surface's at normal incidence, and the colour is that of its mirror reflection in daylight. They and ε are means over polarisations. The film is free-standing and has that mean ε, and the sunlight is AM1.5G. The sphere is far smaller than the wavelength, and a value for a range is a mean over photon energy.", "The lowest plasmon is taken as the first energy at which ε₁ rises through zero with an ε₂ under 2, or under 5 if that zero is sharp. The strongest peak of energy loss can lie far higher. Over 8 eV ε₁ often grazes zero, so the plasmon can be many eV wide, and another zero could have counted. Its energy hasn't been tested against measurement."], "caution": "The crystal's structure or ground state is in some doubt; see the notes after the results.", "structure": {"cell": {"a": 9.355, "c": 8.109}, "sites": [["Mg", "2a", 0, 0, 0], ["Mg", "8g", 0.1186, 0.1349, 0.6231], ["In", "8g", 0.0515, 0.3353, 0.9173], ["In", "8g", 0.1536, 0.1891, 0.2536], ["Sn", "2c", 0, 0.5, 0.25]], "relaxed_in": "r²SCAN", "starting_structure": "a calculated one from the Alexandria database"}, "values": {"unscreened_plasma_energy_of_free_electrons_eV": 3.82, "least_unscreened_plasma_energy_over_polarisations_eV": 3.72, "polarisation_of_plasmon_and_onset": "none, as they are those of the mean ε", "lowest_plasmon_eV": 11.38, "interband_onset_eV": null, "reflectance_percent": {"450 nm": 80, "550 nm": 79, "633 nm": 80, "650 nm": 80}, "permittivity_at_633_nm": {"ε1": -29, "ε2": 26}, "interband_ε2": {"0.5 eV": 191, "0.75 eV": 133, "1 eV": 92, "1.25 eV": 63, "1.5 eV": 46, "2 eV": 25, "3 eV": 9.0, "5 eV": 1.6}, "plasmonic_quality_−ε1/ε2_at_633_nm": 1.1, "colour_CIELAB": {"L*": 91, "a*": 1, "b*": -1, "C*": 1}, "sunlight_absorbed_by_an_opaque_piece_percent": 20, "daylight_through_a_10_nm_film_percent": 14, "width_of_hyperbolic_range_eV": 0.0, "absorption_of_a_small_sphere_in_water_um2_per_um3": {"400 to 700 nm": 7.3, "700 to 1350 nm": 1.9}, "mean_interband_ε2_from_800_to_2500_nm": 98}, "ground_state": {"method": "r²SCAN", "program": "dft", "energy_above_hull_meV_per_atom": 101, "magnetic_order": "none"}, "notes_on_the_results": {"notes": ["The free electrons' plasma energy is 3.82 eV (3.9 across c and 3.7 along c). The mean ε₁ first rises through zero at 0.25 eV, but with an ε₂ of 305 that is too damped to count as a plasmon. The lowest zero that is sharp, or has little loss, is the plasmon at 11.38 eV.", "The mean ε₂ of the transitions between bands is already over 1 at 0.3 eV, the lowest energy that is looked at, so no onset is given. A clear window, in which it stays under 1 just above the plasmon, is looked for only where the plasmon lies under 5 eV.", "The absorption of a small sphere of it in water has no strong, clear peak between 0.5 and 5 eV, but rises to 122 μm² per μm³ by 5 eV. The sphere's plasmon needs ε₁ near −3.5 and a small ε₂.", "From 0.36 eV to 0.73 eV, ε₁ is negative for one polarisation and positive for another. But to count as hyperbolic it has to be larger in size than ε₂ in both, and no such range is 0.05 eV wide. Within that stretch it comes nearest at 0.46 eV, where ε is −22 + 234i across c and 17 + 186i along c.", "The remaining notes are on the crystal's structure and ground state.", "The crystal's relaxation moved far from the starting structure."]}, "run_times": {"this_property": ["r²SCAN single point with independent-particle optics (14 atoms, 192 k-points, 184 bands, k·p interpolation between the k-points): 4.4 min on 4 vCPUs (Intel Xeon)."]}}